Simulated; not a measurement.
{"formula": "CeRu2B2", "space_group": "Fddd", "property": "magnetic moments under pressure", "method": {"name": "r²SCAN, from cells of slightly less and more volume with the shape and atoms relaxed, at 0 K", "program": "dft", "known_error": "In our tests of r²SCAN on three strongly magnetic metals, the net moment's fall with pressure was within 12% of the measured one in two of them, but three times too small in YFe₂, and in 29 crystals whose d ln m/d ln V was 1 or more, another meta-GGA found no magnetic order in half, and typically differed by a factor of two in the rest."}, "notes": ["The remaining notes are on the crystal's structure and ground state.", "r²SCAN leaves the 4f electron of trivalent Ce at the Fermi level, which can make an insulator a metal. A partly filled 4f shell has several states in r²SCAN, and a calculation can end in one that is up to 0.1 eV per atom above the lowest.", "r²SCAN can give a metal moments that are too large, or that the real one lacks, and can choose the wrong order."], "caution": "Some of these results are doubtful; see the notes after them.", "values": {"log_moment_slope_with_log_volume": null, "hydrostatic_bulk_modulus_GPa": 169}, "structure": {"origin_choice": 2, "cell": {"a": 6.52, "b": 8.995, "c": 10.015}, "sites": [["Ce", "8a", 0.125, 0.125, 0.125], ["Ru", "16g", 0.125, 0.125, 0.4876], ["B", "16f", 0.125, 0.4432, 0.125]], "relaxed_in": "r²SCAN", "starting_structure": "a measured one from the Crystallography Open Database"}, "ground_state": {"method": "r²SCAN", "program": "dft", "energy_above_hull_meV_per_atom": 0, "magnetic_order": "antiferromagnetic"}, "notes_on_the_results": {"notes": ["With 2% less and more volume (steps of 0.02 in ln V), and the shape and atoms relaxed, in the same magnetic order, the pressure changes by +3.46 and −3.30 GPa, which is a bulk modulus of 169 GPa. Each 1% of volume changes a by 0.21%, b by 0.37% and c by 0.42%.", "The integral of the spin density's size, which is 0.16 μB per atom, changes by −12.04% when squeezed and by +6.97% when stretched. Those make no single slope, as where the spin state changes. The squeezed side alone gives a d ln m/d ln V of 6.02 and the stretched side 3.48, and neither counts as a result.", "Its elastic constants didn't settle whether the structure is mechanically stable, and these results are for it with its symmetry kept.", "The remaining notes are on the crystal's structure and ground state.", "The crystal's relaxation began in space group F222 with 10 atoms in the primitive cell, and ended within 0.03 Å of the higher symmetry of space group Fddd."]}, "run_times": {"this_property": ["r²SCAN relaxation in a fixed cell, with its SCF unconverged, 9 runs (20 atoms, 288 k-points, spin-polarised): 11 to 26 min each on 16 vCPUs (AMD EPYC), summing to 2.5 h.", "r²SCAN relaxation in a fixed cell, 9 runs (20 atoms, 288 k-points, spin-polarised): from 30 min (4 steps) to 64 min (6 steps) on 32 vCPUs (AMD EPYC), summing to 7.6 h.", "Together these used 283 vCPU-hours."]}}